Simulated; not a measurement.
{"formula": "ZnCr2S4", "space_group": "Fd-3m", "property": "relaxed structure and ground state", "method": {"name": "BLYP", "program": "dft", "in_general": "The crystal is relaxed with density functional theory in a plane-wave PAW code, using BLYP, a GGA functional, with spin. DFT starts from a learned potential's guess (PET-MAD or PET-OMat) where that lies near the starting structure, and from the starting structure too where the guess goes far. A few collinear magnetic orders are tried wherever a moment survives, and the relaxation keeps the starting symmetry unless such an order lowers it. All this is at 0 K, for perfectly ordered crystals, without zero-point energy, spin–orbit coupling, a Hubbard U or long-range dispersion forces."}, "structure": {"origin_choice": 2, "cell": {"a": 10.204}, "sites": [["Zn", "8a", 0.125, 0.125, 0.125], ["Cr", "16d", 0.5, 0.5, 0.5], ["S", "32e", 0.2605, 0.2605, 0.2605]], "relaxed_in": "BLYP", "starting_structure": "a measured one from the Crystallography Open Database", "before_relaxation": {"space_group": "Fd-3m", "origin_choice": 2, "cell": {"a": 9.974}, "sites": [["Zn", "8a", 0.125, 0.125, 0.125], ["Cr", "16d", 0.5, 0.5, 0.5], ["S", "32e", 0.2596, 0.2596, 0.2596]]}}, "values": {"volume_Å3_per_atom": 18.97, "density_g_per_cm3": 3.72, "formation_energy_eV_per_atom": -0.818, "band_gap_eV": 0.98, "least_direct_gap_eV": 1.06, "magnetic_order": "antiferromagnetic", "net_spin_moment_μB_per_formula_unit": 0.0, "largest_atomic_spin_moment_μB": 2.67}, "measured": ["Measured at an unlisted temperature: a = 9.974 Å (Wittlinger et al., Physics and Chemistry of Minerals, 1997; COD 9006521). The relaxed volume is 7.1% larger. In the measured cell, the relaxed fractional coordinates put every atom within 0.02 Å of its measured place."], "notes_on_the_results": {"notes": ["Relaxed ZnCr₂S₄: space group Fd-3m, 14 atoms in the primitive cell, 18.97 Å³ per atom, 3.72 g/cm³", "Neighbours: Zn has 4 S at 2.39 Å [ZnS₄ tetrahedron]. Cr has 6 S at 2.45 Å [CrS₆ octahedron, angles 85 to 95°]. S has 1 Zn at 2.39 Å and 3 Cr at 2.45 Å. The shortest Cr–Cr distance is 3.61 Å.", "Formation energy: −0.818 eV per atom, from hcp Zn (space group P6_3/mmc), antiferromagnetic bcc Cr (space group Im-3m) and orthorhombic S₈ (space group Fddd).", "Magnetism: antiferromagnetic, with no net moment. Spins are opposed in 1/3 of the Cr–Cr pairs at 3.61 Å. The spins form (100) layers 2.6 Å apart, two up and two down. The moments within atomic spheres, whose radii are about 0.4 of each atom's shortest bond and so grow with it, are Cr ±2.67; S ±0.06 and 0.00 μB.", "This is the lowest state found from six collinear starts. On the structure relaxed from parallel spins, rougher runs with fewer k-points give the states these energies in meV per Cr, by the share of Cr–Cr pairs that are opposed: this order (1/3 at 3.61 Å and 2/3 at 6.26 Å), −4.5; parallel, 0; 2/3 at 3.61 Å and 1/3 at 6.26 Å, +4.7; half at 3.61 Å and half at 6.26 Å, +10.4. With each relaxed and with the full k-points, this state lies 7.0 meV per Cr below parallel spins. The list leaves out further states, from +13.9 up.", "This order strains the crystal by up to 0.2% and shifts atoms by up to 0.02 Å, which is averaged out in the structure above.", "Band gap (BLYP): 0.98 eV, indirect. The least direct gap is 1.06 eV. That is in the zone of the magnetic cell, which is twice as large as the crystal's primitive cell and folds its bands."]}, "run_times": {"this_calculation": ["BLYP single point, 9 runs: from 4 s (14 atoms, 4×4×4 k-mesh, light settings) to 14 s (28 atoms, 32 k-points, spin-polarised, light settings) on 4 vCPUs (AMD EPYC), summing to 77 s.", "BLYP single point (28 atoms, 108 k-points, spin-polarised): 11 s on 16 vCPUs (AMD EPYC).", "BLYP relaxation, 2 runs (spin-polarised, 5 steps): 11 s (14 atoms, 6×6×6 k-mesh) and 17 s (28 atoms, 36 k-points) on 16 vCPUs (Intel Xeon).", "BLYP single point with band energies, 3 runs (28 atoms, 108 k-points, spin-polarised): from 13 s (bands at 6 k-points) to 46 s (bands at 13 k-points) on 16 vCPUs, summing to 82 s.", "Together these used 37 vCPU-minutes."]}}